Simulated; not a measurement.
{"formula": "Pt2Si3", "space_group": "P6_3/mmc", "property": "optical response and colour of a metal", "method": {"name": "r²SCAN", "program": "dft", "known_error": "In our tests on 21 metals, its reflectance near 633 nm missed the measured one by 4 percentage points in the median, but by 19 to 28 in copper, TiN and AuAl₂, and in an earlier test by 38 in VN."}, "notes": ["The spectrum is that of independent particles, without local fields or spin–orbit coupling. The free electrons' damping isn't calculated, but taken as 0.1 eV. The transitions between bands are smeared by 0.1 eV, and their lifetimes, which would smooth peaks and dips, are left out.", "A reflectance is a flat surface's at normal incidence, and the colour is that of its mirror reflection in daylight. They and ε are means over polarisations. The film is free-standing and has that mean ε, and the sunlight is AM1.5G. The sphere is far smaller than the wavelength, and a value for a range is a mean over photon energy. The dip is the lowest clear local minimum from 390 to 750 nm, and its place is only rough.", "The lowest plasmon is taken as the first energy at which ε₁ rises through zero with an ε₂ under 2, or under 5 if that zero is sharp. The strongest peak of energy loss can lie far higher. Over 8 eV ε₁ often grazes zero, so the plasmon can be many eV wide, and another zero could have counted. Its energy hasn't been tested against measurement."], "structure": {"cell": {"a": 3.91, "c": 12.011}, "sites": [["Pt", "4f", "1/3", "2/3", 0.1369], ["Si", "2b", 0, 0, 0.25], ["Si", "4f", "1/3", "2/3", 0.5648]], "relaxed_in": "r²SCAN", "starting_structure": "a calculated one from the Materials Project"}, "values": {"unscreened_plasma_energy_of_free_electrons_eV": 6.06, "least_unscreened_plasma_energy_over_polarisations_eV": 4.94, "polarisation_of_plasmon_and_onset": "across c", "lowest_plasmon_eV": 19.28, "interband_onset_eV": null, "reflectance_percent": {"450 nm": 41, "550 nm": 42, "633 nm": 46, "650 nm": 47}, "permittivity_at_633_nm": {"ε1": -0.29, "ε2": 12}, "dip_in_reflectance": {"wavelength_nm": 480, "reflectance_percent": 40}, "interband_ε2": {"0.5 eV": 16, "0.75 eV": 27, "1 eV": 25, "1.25 eV": 17, "1.5 eV": 13, "2 eV": 12, "3 eV": 12, "5 eV": 7.4}, "plasmonic_quality_−ε1/ε2_at_633_nm": 0.02, "colour_CIELAB": {"L*": 71, "a*": 3, "b*": 2, "C*": 3}, "sunlight_absorbed_by_an_opaque_piece_percent": 43, "daylight_through_a_10_nm_film_percent": 35, "width_of_hyperbolic_range_eV": 0.0, "absorption_of_a_small_sphere_in_water_um2_per_um3": {"400 to 700 nm": 16, "700 to 1350 nm": 7.4}, "mean_interband_ε2_from_800_to_2500_nm": 21}, "ground_state": {"method": "r²SCAN", "program": "dft", "energy_above_hull_meV_per_atom": 17, "magnetic_order": "none"}, "notes_on_the_results": {"notes": ["The DFT code found the electrons' ground state again for the spectrum, with its own PAW datasets, at the structure that an earlier build had relaxed. The spectrum's ε₁ includes, at each photon energy, the part from the empty bands above those that are summed, and from the atoms' cores where their datasets allow that.", "The free electrons' plasma energy is 6.06 eV (6.5 across c and 4.9 along c). The plasmon is given for light polarised across c, where the crystal conducts best. That polarisation's ε₁ first rises through zero at 1.94 eV, but with an ε₂ of 12 that is too damped to count as a plasmon. The lowest zero that is sharp, or has little loss, is the plasmon at 19.28 eV.", "Up to 8 eV, the mean ε₂ of the transitions between bands has local peaks of 29 at 0.8 eV, 14 at 3.5 eV and 9.7 at 5.8 eV. For light polarised across c, the ε₂ of the transitions between bands is already over 1 at 0.3 eV, the lowest energy that is looked at, so no onset is given. A clear window, in which it stays under 1 just above the plasmon, is looked for only where the plasmon lies under 5 eV.", "At 633 nm, by axis, ε is 0.25 + 12i across c and −1.4 + 12i along c.", "Between 0.5 and 5 eV, a small sphere of it in water absorbs with its most prominent peak at 4.64 eV, where its cross-section for each volume is 56 μm² per μm³ and ε is −0.44 + 6.6i for the polarisation that absorbs most. The sphere's plasmon needs ε₁ near −3.5 and a small ε₂.", "From 5.78 eV to 7.15 eV, ε₁ is negative for one polarisation and positive for another, and that is the widest of several such stretches. But to count as hyperbolic it has to be larger in size than ε₂ in both, and no such range is 0.05 eV wide. Within that stretch it comes nearest at 6.10 eV, where ε is 1.2 + 7.1i across c and −1.5 + 8.8i along c.", "ε₁ only grazes zero at the plasmon of 19.28 eV, so a small change in ε₁ would remove that crossing. At energies just above the plasmon it stays under 0.02, and it turns negative again at 20.11 eV. Its widest positive stretch after that is from 20.46 eV to the spectrum's end, at 24.00 eV."]}, "run_times": {"this_property": ["r²SCAN single point with independent-particle optics (10 atoms, 484 k-points, 71 empty bands, k·p interpolation between the k-points): 24 s on 16 vCPUs (Intel Xeon)."]}}